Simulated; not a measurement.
{"property": "core-level binding energies and their shifts (XPS)", "surface": "bare NiSi(010), in the setting Pnma, whose b is the shortest axis", "species": "S (sulfur atom), adsorbed whole. It is bonded to 1 Ni and 2 Si of the surface, in a hollow with an atom of the next layer beneath it. Within the slab 4 Ni–Si bonds opened.", "structure_from": "r²SCAN+rVV10 in our DFT code relaxed it, after a search with a learned potential. It's the lowest structure found in which the adsorbate stays whole, and its reactions, which may lead lower, weren't searched for. In that functional it lies at -5.24 eV from the clean slab and the free adsorbate.", "series": ["Core levels after adsorption of single atoms on bare NiSi(010), in the setting Pnma, whose b is the shortest axis, changing the element", "Core levels after adsorption of S on bare silicides and aluminides, changing the compound"], "slab": "The slab was cut from the bulk crystal, with 5 atomic layers. The lowest 2 are held at the bulk's places. Here its cell has 40 Ni, 40 Si and S in all, on 1.13 nm², which makes 0.89 of the added species per nm². This five-layer slab takes a (1×2) distortion of up to 0.5 Å, which is calculated and not a measured one, and an adsorbate can change it. The clean face is metastable, as a rearranged form of a slab of 80 atoms lies about 0.1 eV lower in r²SCAN+rVV10.", "definition": "A binding energy is the energy that takes one electron out of that atom's core shell, with the other electrons relaxed and the nuclei held, as in the main line of an X-ray photoelectron spectrum (XPS). It counts from the Fermi level. For a shift from a gas, the clean face's work function is added. A shift is this line less the other, so that a positive one is a higher binding energy. Its initial-state part is the change in the depth of the shell's Kohn–Sham level without a hole, and its final-state part is the rest, which is negative where the hole is better screened. Satellites, multiplets and vibrations are left out.", "method": "Plane-wave PAW DFT in VASP 6.6.1, in r²SCAN, RPBE and PBEsol, all on that one structure, with a cutoff of 450 eV, real-space projectors, Gaussian smearing of 0.15 eV, a shifted 3×3 mesh, and the Coulomb kernel cut off across the vacuum. The PAW files are Ni, Si_GW and S_GW. Each energy is the difference of two self-consistent total energies, with and without the hole (ΔSCF). The hole is spherical and has no spin, and the rest of the core is frozen. The runs have no spin. The electron goes to the Fermi level. Our own classical correction, for a charge and its mirror image with the calculated dipole, takes out the repulsion of the hole's periodic images. Charges are Bader's, from critic2, and count the hole's own. They're only a rough guide to a shift, since a hole makes its atom's basin swell, and the border between two atoms of one element moves easily. So a species' gain of Bader electrons overstates what the hole draws from the slab, most of all where its atom is bonded to the surface. A bond here is a distance within about 0.4 Å of the sum of two covalent radii.", "scale": "The calculation gives only differences, so each functional is made to match one measured line of each element, which no shift depends on: S 2p3/2 at 170.2 eV in H2S gas (as given by Jolly, 1980); Ni 2p3/2 at 852.8 eV from the Fermi level in NiAl (as given by Hsu et al., 1988); Si 2p3/2 at 107.1 eV in SiH4 gas (our estimate from the 107.3 eV that Ozaki et al., 2016 give for Si 2p, which we take for the doublet's centre).", "known_errors": "Our lab check was on faces of metals, clean and with atoms or small molecules. r²SCAN missed 19 measured shifts of the substrate's own top atoms by 0.07 eV on average, or 20% of their mean size (RPBE by 0.06 eV and PBEsol by 0.06 eV), and by 0.1 at most, and had the right sign in 15 of the 15 of 0.2 eV or more. It missed 34 binding energies by 0.20 eV on average, or 0.05% (RPBE by 0.26 eV and PBEsol by 0.27 eV), and by 0.7 at most. In a change of those from one species or surface to another it missed by 0.29 eV, or 23% of the changes' mean size. That met our own marks. It had no case like this one, with such a species on this sort of substrate, so these values' errors may be larger. The scale of Ni is set in a metallic crystal, and carries over to other materials less well. On such scales r²SCAN's binding energies of gases were off from measurements by -0.1 to +0.1 eV for Sn, -1.2 to -0.3 eV for Ti, -1.1 to -0.3 eV for Cr, +0.3 to +0.4 eV for Fe and +0.2 to +0.9 eV for Co (at most 0.3%), and no other element was tested. A distance between such a line and another element's has that error too, and shifts between like compounds should be surer. On the molecules by which we chose the PAW files, r²SCAN's shifts differed on average from those of all-electron PySCF, whose whole core relaxes, by 0.29 eV for S (6%; 6 molecules; 0.05 eV in the final-state part alone), 0.08 eV for Ni (8%; 3 molecules; 0.23 eV in the final-state part alone) and 0.18 eV for Si (7%; 6 molecules; 0.11 eV in the final-state part alone). In tests on Al, Cu or Ru, a line moved by 0.02 eV on average and 0.07 at most with the holes twice as far apart, at the same coverage (6 holes, in PBEsol); by 0.01 eV on average and 0.02 at most with a finer k-mesh (6 holes, in PBEsol); by 0.04 eV on average and 0.14 at most with a cutoff of 600 eV and exact projectors (6 holes, in r²SCAN). At the top of a tall species the holes' distance moved one by 0.11 eV. No thicker slab of a metal was tested. No shift of a surface species from a free molecule was checked against measurements, and such a one also has the error of the face's vacuum level. The lines are for this coverage, and include the field of the species in the other cells. In three PBEsol tests outside metals, a quarter of the coverage moved a line by 0.14 to 0.37 eV, or 14 to 27% of the species' change to the vacuum level. A line also depends on its structure: bonds 0.02 Å shorter moved one molecule's Hf 4f by 0.22 eV.", "substrate": {"about": "Its own lines are of a hole in a supercell of 96 atoms of the bulk crystal, at the slab's calculated lattice. The scales' crystals have lattices of their own, so even a pure metal's line can differ a little from the one that sets its scale.", "binding_energy_eV": {"Ni 2p3/2": {"r²SCAN": 853.74, "RPBE": 853.68, "PBEsol": 853.66}, "Si 2p3/2": {"r²SCAN": 99.57, "RPBE": 99.68, "PBEsol": 99.77}}, "clean_face's_work_function_eV": {"r²SCAN": 4.72, "RPBE": 4.54, "PBEsol": 4.73}, "work_function_with_the_species_in_r²SCAN_eV": 4.91}, "lines": [{"line": "S 2p3/2", "atom": "S1", "which_is": "S, bonded to 2 Si and Ni of the surface", "atoms_like_it_with_itself": 1, "bond_lengths_ang": {"surface Si": [2.21, 2.24], "surface Ni": [2.35]}, "height_over_the_clean_face's_outermost_heavy_atom_ang": 1.4, "binding_energy_eV": {"r²SCAN": 161.76, "RPBE": 161.81, "PBEsol": 161.89}, "shifts": [{"from": "free H2S's S bonded to 2 H", "eV": {"r²SCAN": -3.72, "RPBE": -3.85, "PBEsol": -3.57}, "initial-state_part_in_r²SCAN_eV": 0.67, "final-state_part_in_r²SCAN_eV": -4.39}], "in_r²SCAN": {"bader_charge_without_and_with_the_hole_e": [-1.12, -0.8], "species'_gain_of_bader_electrons_with_the_hole": 0.68, "correction_for_the_hole's_images_already_included_eV": 0.0}}, {"line": "Ni 2p3/2", "atom": "Ni2", "which_is": "surface Ni bonded to 4 Si, and to S of the species", "atoms_like_it_with_itself": 1, "bond_lengths_ang": {"Si": [2.26, 2.27, 2.28, 2.29], "species S": [2.35]}, "height_over_the_clean_face's_outermost_heavy_atom_ang": 0.0, "binding_energy_eV": {"r²SCAN": 853.0, "RPBE": 852.97, "PBEsol": 852.97}, "shifts": [{"from": "the substrate's own line", "eV": {"r²SCAN": -0.74, "RPBE": -0.71, "PBEsol": -0.7}, "initial-state_part_in_r²SCAN_eV": -0.7, "final-state_part_in_r²SCAN_eV": -0.04}], "in_r²SCAN": {"bader_charge_without_and_with_the_hole_e": [-0.37, 0.0], "correction_for_the_hole's_images_already_included_eV": 0.0}}, {"line": "Si 2p3/2", "atom": "Si3", "which_is": "surface Si bonded to 4 Ni and Si, and to S of the species", "atoms_like_it_with_itself": 2, "bond_lengths_ang": {"Ni": [2.27, 2.28, 2.36, 2.39], "Si": [2.55], "species S": [2.24]}, "height_over_the_clean_face's_outermost_heavy_atom_ang": 0.0, "binding_energy_eV": {"r²SCAN": 99.55, "RPBE": 99.63, "PBEsol": 99.74}, "shifts": [{"from": "the substrate's own line", "eV": {"r²SCAN": -0.01, "RPBE": -0.05, "PBEsol": -0.03}, "initial-state_part_in_r²SCAN_eV": -0.01, "final-state_part_in_r²SCAN_eV": 0.0}], "in_r²SCAN": {"bader_charge_without_and_with_the_hole_e": [0.83, -0.09], "range_of_the_like_atoms'_initial-state_shifts_from_this_one_eV": [0.0, 0.16], "correction_for_the_hole's_images_already_included_eV": 0.0}}], "agreement_of_the_functionals": {"shifts_whose_sign_they_agree_on": 2, "shifts_whose_sign_they_disagree_on": 0, "other_shifts_within_0.1_eV_of_zero_in_one_or_more": 1, "their_mean_span": "0.12 eV, or 8% of the shifts' mean size"}, "clean_face's_top_atoms'_binding_energies_in_r²SCAN_eV": ["Si bonded to 4 Ni and Si, 0.0 Å deep: 98.99", "Ni bonded to 4 Si, 0.0 Å deep: 852.90", "Si bonded to 5 Ni, 0.0 Å deep: 99.49", "Ni bonded to 5 Si, 0.1 Å deep: 852.82", "Ni bonded to 6 Si, 1.4 Å deep: 853.49", "Si bonded to 6 Ni and Si, 1.7 Å deep: 99.35", "Ni bonded to 6 Si, 2.0 Å deep: 853.55"], "structure": {"about": "In Å, with z along the outward normal. The atoms with lines are numbered, and the rest of the species and the slab's nearest atoms follow.", "cell_ang": [[10.179, 0.0, 0.0], [0.0, 11.095, 0.0], [0.0, 0.0, 19.0]], "atoms": ["S1 0.00 0.00 0.00", "Ni2 -0.13 1.87 -1.41", "Si3 -0.91 -1.50 -1.39", "Si 1.66 0.47 -1.38", "Si 0.85 3.16 -2.99", "Ni -2.64 -2.96 -1.48", "Si -1.67 1.35 -3.02", "Ni -0.11 -3.63 -1.55", "Si -0.94 4.01 -1.40", "Ni -2.52 -0.83 -2.98", "Ni 0.02 -0.17 -3.14", "Si 0.90 -2.32 -2.99", "Ni -2.68 2.59 -1.46", "Ni 2.45 2.57 -1.52", "Si -3.49 0.46 -1.37", "Ni -0.07 1.91 -4.70", "Si -1.69 -4.25 -3.01", "Si -0.95 -1.46 -4.72"]}, "run_times": ["the ground state of a slab in VASP, in PBEsol and then RPBE and then r²SCAN (81 atoms): 1,203 s on 16 vCPUs (Intel Xeon).", "a core hole of a slab in VASP, in PBEsol and then RPBE and then r²SCAN, 3 runs (81 atoms): 1,471 to 1,912 s each on 16 vCPUs (AMD EPYC)."]}